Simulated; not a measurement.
{"material": "ZrO2 with Al on 3.12% of the cation sites and Cl on 1.56% of the anion sites, stress-free", "series": ["ZrO2 with 1 Al on cation sites and 1 X on anion sites, in a cell of 32 formula units, stress-free: the element X changes", "Fluorite oxides with 1 Al on cation sites and 1 Cl on anion sites, in a cell of 32 formula units, stress-free: the host changes", "ZrO2 with 1 X on cation sites and 1 Cl on anion sites, in a cell of 32 formula units, stress-free: the element X changes", "ZrO2 with n Al on cation sites and n Cl on anion sites, in a cell of 32 formula units, stress-free: the number n changes"], "method": "Plane-wave PAW DFT in our DFT code, with static nuclei, in a neutral periodic cell of 32 formula units, Zr31AlO63Cl. Structures were searched with the learned potential PET-MAD, which also proposed the steps, and relaxed on r²SCAN+rVV10's forces at the k-point (¼, ¼, ¼). Values in r²SCAN, PBEsol and LDA are each relaxed again in that functional, on its own lattice, and HSE06's are single points on the r²SCAN+rVV10 structures. Energies, gaps and charges are taken on four k-points that include Γ, after a search for lower electronic states, which also tries spin in the main method, and in the others if the gap is narrow. A gap is between the last filled and the first empty level there, a defect's included. The smooth cutoff is centred at 570 eV, or 510 eV in HSE06. The cell's edges are free and its angles held. The polar phase's long axis is a, its polar and spacer layers alternate along b, and its polar axis is c. Space groups are those of the pure oxides. The starting state was tested for a plateau by relaxing its atoms further, towards 0.001 eV/Å, and then its cell if they moved, and any fall of over 0.5 meV per formula unit was kept. The reversed states and any minimum on a route weren't tested so. The cations are in one fixed quasi-random arrangement. Coordinations are Hoppe's effective ones, with their weighted bond lengths. The dopants' and vacancies' sites aren't searched again in the reversed state, so it can differ in energy. Uniform reversal is a climbing elastic band on which the rows of anions along c are held in step, as is the ions' net shift along a and b. The atoms are otherwise free. A barrier is its top over the starting state. That top wasn't tested for a second unstable direction, so a lower way may lie beside it. The polarisation is half the charge that a reversal moves along c, by Berry phases. Those phases, and the images' and the reversed state's energies, are at (¼, ¼, ¼). The steepest slope is the field along c at which the band's own path would run downhill throughout. Nothing is relaxed in a field, so it only estimates the intrinsic coercive field. Real films switch by nuclei and moving walls, at lower fields. The free path holds no atoms, and its barrier depends on the cell's size. It was searched with PET-MAD, on which its way between the saddles rests. The other methods have only the saddle that is highest in the main one.", "known_errors": ["The checks against measurements give mean differences, for r²SCAN+rVV10 unless another method is named. Our marks were set beforehand. A value's is in brackets, and changes between compositions or stresses have to be within 50% of their size, with 80% going the right way.", "The polarisation by the tetragonal route, against spontaneous ones inferred from Y-doped HfO2 films: 12% off on 3 values (mark 20%). This met our marks.", "That polarisation, against √3 times the remanent one of (111) HfO2 films with Ce, Y or Zr: 2.1 times as large on 5 values (mark 20%); the changes are 46% off; 2 of 2 go the right way. This missed our marks. A remanent value counts only the part of a film that is polar and switches.", "The steepest slope of a uniform reversal's energy against its polarisation, on the route where it's least, against the coercive fields along c of (111) HfO2 films with Ce, Y or Zr: 7.7 times as large on 5 values (mark 50%). This missed our marks. Films switch by nuclei and moving walls.", "Barriers have no measured values. Other dopants weren't checked, nor the effects of vacancies or strain.", "VASP's r²SCAN+rVV10 differs by 4% on 22 barriers (of 74 meV per formula unit on average).", "In undoped crystals, on 24 barriers (of 106 meV per formula unit on average), the differences from the RPA are 5% for r²SCAN+rVV10, 7% for r²SCAN, 5% for PBEsol, 9% for LDA and 12% for HSE06.", "The free path is searched twice, the second time harder, and the lower sound one is kept. ", "Our DFT code warns that the Berry phases' mesh is coarse, but 2×2×4 k-points changed 15 polarisations by 0.3% at most.", "Another quasi-random arrangement of the dopants changed 48 uniform barriers by 11% on average, and 37 meV per formula unit at most."], "starting_state": {"r²SCAN+rVV10": {"a_b_c_A": [5.295, 5.063, 5.09], "volume_per_cation_site_A3": 34.11, "by_element": {"Al": {"coordination": 5.3, "bond_A": 1.924, "bader_charge_e": 2.58}, "Zr": {"coordination": 6.6, "bond_A": 2.144, "bader_charge_e": 2.69}, "O": {"coordination": 3.3, "bond_A": 2.134, "bader_charge_e": -1.35}, "Cl": {"coordination": 2.6, "bond_A": 2.395, "bader_charge_e": -0.77}}, "mean_anion_shifts_from_fluorite_A": {"tetragonal_along_a": 0.374, "polar_along_c": 0.264, "antipolar_along_c": 0.276}}, "gap_eV": {"r²SCAN+rVV10": 4.37, "HSE06": 5.47}}, "uniform_reversal": {"by the tetragonal structure": {"motion": "The threefold oxygens go back through their fluorite sites, and the same layers end polar.", "barrier_meV_per_formula_unit": {"r²SCAN+rVV10": 34.9, "r²SCAN": 33.0, "PBEsol": 34.9, "LDA": 33.2, "HSE06": 33.6}, "polarisation_uC_per_cm2": {"r²SCAN+rVV10": 45.1, "r²SCAN": 42.7, "PBEsol": 46.2, "LDA": 48.4}, "steepest_slope_as_a_field_there_and_back_MV_per_cm": {"r²SCAN+rVV10": [9.9, 4.7], "r²SCAN": [9.6, 3.6], "PBEsol": [9.8, 4.5], "LDA": [9.8, 7.7]}, "reversed_state's_energy_meV_per_formula_unit": {"r²SCAN+rVV10": 27.0, "r²SCAN": 24.9, "PBEsol": 25.7, "LDA": 26.5}, "r²SCAN+rVV10": {"tetragonal_minimum": "yes", "anions'_mean_travel_against_the_cations_A": 0.496, "effective_charge_of_an_anion_over_that_travel_e": -1.94, "images": {"charge_switched_uC_per_cm2": [0.0, 6.9, 13.5, 20.1, 26.2, 37.1, 49.5, 59.2, 66.9, 74.0, 79.2, 84.7, 90.2], "energy_meV_per_formula_unit": [0.0, 6.2, 19.6, 30.9, 34.2, 26.3, 19.0, 23.8, 31.5, 35.0, 33.4, 29.3, 27.0], "largest_force_left_eV_per_A": 0.03}}, "top": {"r²SCAN+rVV10": {"a_b_c_A": [5.266, 5.097, 5.103], "volume_per_cation_site_A3": 34.25, "by_element": {"Al": {"coordination": 4.1, "bond_A": 1.813, "bader_charge_e": 2.57}, "Zr": {"coordination": 6.3, "bond_A": 2.135, "bader_charge_e": 2.69}, "O": {"coordination": 3.1, "bond_A": 2.119, "bader_charge_e": -1.35}, "Cl": {"coordination": 3.4, "bond_A": 2.507, "bader_charge_e": -0.76}}, "mean_anion_shifts_from_fluorite_A": {"tetragonal_along_a": 0.328, "polar_along_c": -0.138, "antipolar_along_c": -0.097}}, "gap_eV": {"r²SCAN+rVV10": 4.51, "HSE06": 5.63}}}, "with the layers changing roles": {"motion": "The spacer layers turn polar as the polar ones turn into spacers. Halfway is the Pbcn structure, or the tetragonal one where the antipolar shift vanishes.", "barrier_meV_per_formula_unit": {"r²SCAN+rVV10": 37.4, "r²SCAN": 35.2, "PBEsol": 37.2, "LDA": 36.2, "HSE06": 35.8}, "polarisation_uC_per_cm2": {"r²SCAN+rVV10": 46.6, "r²SCAN": 44.1, "PBEsol": 47.7, "LDA": 50.2}, "steepest_slope_as_a_field_there_and_back_MV_per_cm": {"r²SCAN+rVV10": [9.4, 5.0], "r²SCAN": [9.1, 4.9], "PBEsol": [9.5, 5.2], "LDA": [9.0, 5.1]}, "reversed_state's_energy_meV_per_formula_unit": {"r²SCAN+rVV10": 23.6, "r²SCAN": 21.6, "PBEsol": 21.9, "LDA": 23.6}, "antipolar_shift_near_halfway_A": {"r²SCAN+rVV10": 0.03, "r²SCAN": 0.03, "PBEsol": 0.03, "LDA": 0.03}, "r²SCAN+rVV10": {"anions'_mean_travel_against_the_cations_A": 0.509, "effective_charge_of_an_anion_over_that_travel_e": -1.95, "images": {"charge_switched_uC_per_cm2": [0.0, 5.2, 10.5, 15.8, 21.6, 27.9, 35.7, 44.2, 56.0, 64.7, 72.8, 77.2, 82.7, 88.0, 93.2], "energy_meV_per_formula_unit": [0.0, 3.5, 12.4, 22.9, 30.8, 33.4, 31.6, 27.6, 26.0, 33.2, 37.4, 36.4, 31.7, 26.2, 23.6], "largest_force_left_eV_per_A": 0.05}}, "top": {"r²SCAN+rVV10": {"a_b_c_A": [5.274, 5.097, 5.1], "volume_per_cation_site_A3": 34.28, "by_element": {"Al": {"coordination": 4.1, "bond_A": 1.822, "bader_charge_e": 2.58}, "Zr": {"coordination": 6.2, "bond_A": 2.134, "bader_charge_e": 2.69}, "O": {"coordination": 3.1, "bond_A": 2.121, "bader_charge_e": -1.35}, "Cl": {"coordination": 3.5, "bond_A": 2.507, "bader_charge_e": -0.75}}, "mean_anion_shifts_from_fluorite_A": {"tetragonal_along_a": 0.33, "polar_along_c": -0.13, "antipolar_along_c": 0.108}}, "gap_eV": {"r²SCAN+rVV10": 4.58, "HSE06": 5.7}}}, "across the cation planes": {"motion": "The threefold oxygens go on through a plane of cations, by the Pbcm structure. That moves charge the opposite way to the other two routes.", "barrier_meV_per_formula_unit": {"r²SCAN+rVV10": 125.2, "r²SCAN": 140.1, "PBEsol": 129.2, "LDA": 123.2, "HSE06": 160.5}, "polarisation_uC_per_cm2": {"r²SCAN+rVV10": 69.6, "r²SCAN": 71.4, "PBEsol": 69.2, "LDA": 68.6}, "steepest_slope_as_a_field_there_and_back_MV_per_cm": {"r²SCAN+rVV10": [13.4, 13.4], "r²SCAN": [14.5, 14.4], "PBEsol": [13.1, 13.1], "LDA": [13.0, 13.0]}, "reversed_state's_energy_meV_per_formula_unit": {"r²SCAN+rVV10": 0.1, "r²SCAN": 0.1, "PBEsol": 0.2, "LDA": 0.2}, "r²SCAN+rVV10": {"anions'_mean_travel_against_the_cations_A": 0.746, "effective_charge_of_an_anion_over_that_travel_e": -1.99, "images": {"charge_switched_uC_per_cm2": [0.0, 8.6, 18.3, 31.9, 49.8, 69.6, 89.4, 107.2, 121.0, 130.6, 139.2], "energy_meV_per_formula_unit": [0.0, 8.8, 35.1, 63.2, 104.2, 125.2, 104.1, 63.1, 35.0, 8.9, 0.1], "largest_force_left_eV_per_A": 0.04}}, "top": {"r²SCAN+rVV10": {"a_b_c_A": [5.299, 5.016, 4.989], "volume_per_cation_site_A3": 33.15, "by_element": {"Al": {"coordination": 4.5, "bond_A": 1.9, "bader_charge_e": 2.58}, "Zr": {"coordination": 6.1, "bond_A": 2.129, "bader_charge_e": 2.67}, "O": {"coordination": 3.0, "bond_A": 2.108, "bader_charge_e": -1.34}, "Cl": {"coordination": 2.5, "bond_A": 2.433, "bader_charge_e": -0.78}}, "mean_anion_shifts_from_fluorite_A": {"tetragonal_along_a": 0.375, "polar_along_c": 0.624, "antipolar_along_c": 0.624}}, "gap_eV": {"r²SCAN+rVV10": 4.27, "HSE06": 5.34}}}}, "easiest_uniform_route": {"r²SCAN+rVV10": "by the tetragonal structure", "r²SCAN": "by the tetragonal structure", "PBEsol": "by the tetragonal structure", "LDA": "by the tetragonal structure", "HSE06": "by the tetragonal structure"}, "lowest_free_path_found": {"search": "PET-MAD relaxed 14 paths, towards 3 reversed states. The one that was kept, by its r²SCAN+rVV10 top, began as the route with the layers changing roles, taken as a moving front. It has 2 high summits in PET-MAD, of which r²SCAN+rVV10 refined 2.", "barrier_meV_per_formula_unit": {"r²SCAN+rVV10": 34.0, "r²SCAN": 32.1, "PBEsol": 33.8, "LDA": 32.5, "HSE06": 32.1}, "r²SCAN+rVV10": {"barrier_eV_per_cell": 1.09, "barrier_over_the_lowest_uniform_one": 0.97, "rows_of_oxygen_at_the_top": {"under a fifth of the way": 0, "on their way": 8, "over four fifths of the way": 8}}, "top": {"r²SCAN+rVV10": {"a_b_c_A": [5.273, 5.096, 5.102], "volume_per_cation_site_A3": 34.27, "by_element": {"Al": {"coordination": 4.1, "bond_A": 1.813, "bader_charge_e": 2.58}, "Zr": {"coordination": 6.3, "bond_A": 2.135, "bader_charge_e": 2.69}, "O": {"coordination": 3.1, "bond_A": 2.121, "bader_charge_e": -1.35}, "Cl": {"coordination": 3.5, "bond_A": 2.513, "bader_charge_e": -0.75}}, "mean_anion_shifts_from_fluorite_A": {"tetragonal_along_a": 0.333, "polar_along_c": -0.14, "antipolar_along_c": 0.12}}, "gap_eV": {"r²SCAN+rVV10": 4.54, "HSE06": 5.67}}}, "changes": {"from": "ZrO2, stress-free", "the barrier to uniform reversal by the tetragonal structure, in meV per formula unit": {"r²SCAN+rVV10": -7.3, "r²SCAN": -7.8, "PBEsol": -6.6, "LDA": -5.8, "HSE06": -7.5, "methods_agree_on_the_sign": "yes"}, "the barrier to uniform reversal with the layers changing roles, in meV per formula unit": "Not compared, as the two cases' bands pass by different structures halfway.", "the barrier to uniform reversal across the cation planes, in meV per formula unit": {"r²SCAN+rVV10": -3.9, "r²SCAN": -2.3, "PBEsol": -5.6, "LDA": -7.5, "HSE06": -3.3, "methods_agree_on_the_sign": "yes"}, "the barrier on the lowest free path found, in meV per formula unit": {"r²SCAN+rVV10": -8.2, "r²SCAN": -8.7, "PBEsol": -7.8, "LDA": -5.8, "HSE06": -8.8, "methods_agree_on_the_sign": "yes", "note": "The two paths lead to different reversed states, by different routes, which the methods can rank differently. The two paths differ in kind, as only one has its rows in step at its top."}, "the polarisation that reverses by the tetragonal structure, in μC/cm²": {"r²SCAN+rVV10": -8.6, "r²SCAN": -9.0, "PBEsol": -8.3, "LDA": -8.0, "methods_agree_on_the_sign": "yes"}, "the polarisation that reverses across the cation planes, in μC/cm²": {"r²SCAN+rVV10": 3.1, "r²SCAN": 3.6, "PBEsol": 3.0, "LDA": 2.5, "methods_agree_on_the_sign": "yes"}}, "r²SCAN+rVV10_structure_at_the_top_by_the_tetragonal_structure": {"cell_A": [[10.533, 0.0, 0.0], [0.0, 10.195, 0.0], [0.0, 0.0, 10.206]], "fractional_positions": {"Al": "0.0381 0.0327 0.0602", "Zr": "0.9898 0.0034 0.5305; 0.0045 0.2449 0.2743; 0.0046 0.2386 0.7823; 0.9926 0.4995 0.0242; 0.9927 0.4993 0.5198; 0.9984 0.7561 0.2664; 0.0177 0.7277 0.7668; 0.2585 0.0024 0.2794; 0.2597 0.0011 0.7790; 0.2480 0.2524 0.0238; 0.2337 0.2449 0.5309; 0.2514 0.5086 0.2773; 0.2618 0.5043 0.7803; 0.2447 0.7507 0.0267; 0.2385 0.7488 0.5241; 0.4937 0.0053 0.0270; 0.4891 0.0074 0.5242; 0.5051 0.2507 0.2773; 0.5033 0.2514 0.7728; 0.4912 0.5069 0.0299; 0.4883 0.5076 0.5249; 0.5081 0.7472 0.2786; 0.5117 0.7477 0.7777; 0.7589 0.0002 0.2741; 0.7421 0.0131 0.7669; 0.7400 0.2452 0.0198; 0.7418 0.2508 0.5199; 0.7593 0.5025 0.2744; 0.7572 0.5056 0.7738; 0.7399 0.7430 0.0289; 0.7454 0.7511 0.5243", "O": "0.1549 0.1280 0.1575; 0.1006 0.1170 0.4036; 0.1402 0.1125 0.6585; 0.1018 0.1124 0.9163; 0.0874 0.3626 0.1263; 0.1607 0.3617 0.3780; 0.0756 0.3508 0.6224; 0.1653 0.3521 0.8693; 0.1430 0.6273 0.1470; 0.0992 0.6186 0.3949; 0.1462 0.6118 0.6474; 0.1100 0.6055 0.8964; 0.0894 0.8798 0.1287; 0.1614 0.8598 0.3746; 0.0826 0.8535 0.6231; 0.1742 0.8443 0.8635; 0.4005 0.1383 0.1472; 0.3507 0.1375 0.3997; 0.3907 0.1358 0.6488; 0.3529 0.1343 0.8988; 0.3328 0.3993 0.1256; 0.4123 0.3972 0.3727; 0.3306 0.3916 0.6261; 0.4108 0.3907 0.8801; 0.3943 0.6394 0.1498; 0.3512 0.6370 0.3986; 0.3953 0.6364 0.6502; 0.3585 0.6352 0.9012; 0.3363 0.8972 0.1240; 0.4119 0.8926 0.3751; 0.3322 0.8946 0.6221; 0.4174 0.8930 0.8755; 0.6526 0.1092 0.1406; 0.6011 0.1177 0.3937; 0.6386 0.1250 0.6414; 0.5975 0.1182 0.8922; 0.5825 0.3554 0.1220; 0.6614 0.3610 0.3727; 0.5809 0.3653 0.6245; 0.6616 0.3630 0.8739; 0.6427 0.6114 0.1496; 0.6029 0.6184 0.4004; 0.6472 0.6251 0.6504; 0.6061 0.6170 0.9006; 0.5844 0.8561 0.1251; 0.6587 0.8640 0.3819; 0.5859 0.8706 0.6322; 0.6664 0.8616 0.8785; 0.9102 0.1135 0.1426; 0.8521 0.1365 0.3909; 0.8903 0.1357 0.6415; 0.8405 0.1523 0.8775; 0.8382 0.3764 0.1298; 0.9106 0.3885 0.3750; 0.8278 0.3960 0.6199; 0.9157 0.3961 0.8710; 0.8953 0.6194 0.1466; 0.8503 0.6343 0.3947; 0.8985 0.6310 0.6423; 0.8572 0.6391 0.8926; 0.8321 0.8523 0.1649; 0.9097 0.8869 0.3921; 0.8355 0.8885 0.6389", "Cl": "0.9226 0.9046 0.9131"}}, "run_times": ["tighter r²SCAN+rVV10 relaxations of the phases in our DFT code, 4 runs (96 atoms): 67 to 86 s each on 8 vCPUs (AMD EPYC 9755).", "one route's r²SCAN+rVV10 relaxations and elastic bands in our DFT code, with starts and steps from PET-MAD, 3 runs (96 atoms): 1,042 to 2,446 s each on 8 vCPUs (AMD EPYC 9755).", "a search for paths with PET-MAD, and its r²SCAN+rVV10 saddles in our DFT code, 2 runs (96 atoms): 1,186 to 1,473 s each on 16 vCPUs (AMD EPYC 9755, Intel Xeon Platinum 8488C).", "r²SCAN+rVV10 single points in our DFT code, with a search for lower electronic states and Bader charges (96 atoms): 1,790 s on 8 vCPUs (AMD EPYC 9755).", "the phases, bands and saddle relaxed again in r²SCAN, in our DFT code, with steps from PET-MAD (96 atoms): 1,894 s on 8 vCPUs (AMD EPYC 9755).", "tighter r²SCAN relaxations of the phases in our DFT code (96 atoms): 208 s on 8 vCPUs (AMD EPYC 9755).", "r²SCAN single points in our DFT code, with a search for lower electronic states (96 atoms): 731 s on 8 vCPUs (AMD EPYC 9755).", "the phases, bands and saddle relaxed again in PBEsol, in our DFT code, with steps from PET-MAD (96 atoms): 1,137 s on 8 vCPUs (AMD EPYC 9755).", "tighter PBEsol relaxations of the phases in our DFT code (96 atoms): 200 s on 8 vCPUs (AMD EPYC 9755).", "PBEsol single points in our DFT code, with a search for lower electronic states (96 atoms): 158 s on 8 vCPUs (AMD EPYC 9755).", "the phases, bands and saddle relaxed again in LDA, in our DFT code, with steps from PET-MAD (96 atoms): 1,466 s on 8 vCPUs (AMD EPYC 9755).", "tighter LDA relaxations of the phases in our DFT code (96 atoms): 165 s on 8 vCPUs (AMD EPYC 9755).", "LDA single points in our DFT code, with a search for lower electronic states (96 atoms): 139 s on 8 vCPUs (AMD EPYC 9755).", "HSE06 single points in our DFT code, with a search for lower electronic states (96 atoms): 57 s on one H100.", "r²SCAN+rVV10 single points in our DFT code, with a search for lower electronic states and Berry phases (96 atoms): 1,896 s on 8 vCPUs (AMD EPYC 9755).", "r²SCAN single points in our DFT code, with a search for lower electronic states and Berry phases (96 atoms): 2,295 s on 8 vCPUs (AMD EPYC 9755).", "PBEsol single points in our DFT code, with a search for lower electronic states and Berry phases (96 atoms): 487 s on 8 vCPUs (AMD EPYC 9755).", "LDA single points in our DFT code, with a search for lower electronic states and Berry phases (96 atoms): 409 s on 8 vCPUs (AMD EPYC 9755)."]}